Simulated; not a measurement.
{"formula": "Cu2ZnSiTe2Se2", "space_group": "C2", "property": "surface energy and band edges", "of": {"face": "(0 0 1)", "terminations": ["half a plane of Zn, with Te at 0.67 Å beneath it as cut", "half a plane of Zn, with Te at 0.67 Å beneath it as cut"]}, "method": {"name": "r²SCAN on a slab, with HSE06 for the band edges that are marked so", "program": "dft", "known_error": "In our tests on ten faces, ionisation energies were on average 0.4 eV off in HSE06 and 0.8 in r²SCAN, and up to 1.1 and 1.7 too low (MgO), and seven faces' affinities 0.3 and 0.4 eV off on average, and up to 0.9 and 1.2; the surface energy is untested."}, "notes": ["The cut leaves half of one plane on each side, and a face that ends in a whole plane can have very different values.", "The cut breaks 5.4 Cu–Te (2.55 Å), 2.7 Zn–Se (2.50 Å) and 2.7 Zn–Te (2.66 Å) bonds per nm², for the two new faces together.", "The slab's two sides end in the same planes, but their atoms may lie differently, so its energy and stress are their means, and any pair of numbers has one for each.", "The slab is bare and stoichiometric. A learned potential (PET-OMat) chose its cut and starting positions, from which r²SCAN relaxed it, with its middle held. A reconstruction may have been missed.", "The values leave out spin–orbit coupling.", "The remaining notes are on the crystal's structure and ground state.", "r²SCAN puts Cu's and Ag's filled d levels too high, so such a compound's gap is typically 0.6 to 1.1 eV too narrow, and can close."], "caution": "Some of these results are doubtful; see the notes after them.", "values": {"mean_surface_energy_J_per_m2": 0.42, "ionisation_energy_eV": [4.92, 4.96], "electron_affinity_eV": [4.2, 4.24], "ionisation_energy_hse06_eV": [5.4, 5.45], "electron_affinity_hse06_eV": [4.05, 4.1], "mean_tensile_surface_stress_averaged_over_directions_N_per_m": 0.2, "outer_atoms_move_out_from_slab_middle_A": [{"Zn": -1.73}, {"Zn": -1.87}]}, "structure": {"cell": {"a": 12.779, "b": 5.76, "c": 5.737, "beta": 115.88}, "sites": [["Cu", "4c", 0.2498, 0, 0.2779], ["Zn", "2a", 0, 0.4869, 0], ["Si", "2b", 0, 0.0264, 0.5], ["Te", "4c", 0.1314, 0.7658, 0.8697], ["Se", "4c", 0.1234, 0.2446, 0.3836]], "relaxed_in": "r²SCAN", "starting_structure": "a calculated one from the Open Quantum Materials Database", "slab": {"atoms": 64, "thickness_A": 20.6, "surface_cell": {"a": 7.01, "b": 10.75, "gamma": 102.2}}}, "ground_state": {"method": "r²SCAN", "program": "dft", "energy_above_hull_meV_per_atom": 37, "magnetic_order": "none"}, "notes_on_the_results": {"notes": ["Relaxing forms new Cu–Zn bonds of 2.54 Å.", "It moves Zn atoms by up to 2.0 Å, so the values are of a face that has rearranged, and may no longer end as it was cut.", "Another cut of this face gives 0.46 J/m²."]}, "run_times": {"this_property": ["The learned potential PET-OMat, first guess at the structure, which DFT may not use (8 atoms): 7 s on 4 vCPUs (Intel Xeon).", "The learned potential PET-OMat, screening and relaxations of candidate slabs, 3 runs (at most 128 atoms): from 50 s (1 face) to 6.0 min (15 faces) on 16 vCPUs (AMD EPYC), summing to 8.2 min.", "r²SCAN relaxation in a fixed cell (24 atoms, 16 k-points, cell with vacuum, 5 steps): 83 s on 4 vCPUs (Intel Xeon 6975P-C).", "r²SCAN relaxation in a fixed cell (32 atoms, 16 k-points, cell with vacuum, 4 steps): 5 s on one H100 GPU.", "r²SCAN single point, 3 runs: from 21 s (8 atoms, 150 k-points) to 90 s (24 atoms, 25 k-points, cell with vacuum) on 4 vCPUs (Intel Xeon), summing to 3.0 min.", "r²SCAN single point with band energies (32 atoms, 25 k-points, bands at 28 k-points, cell with vacuum): 5 s on one H100 GPU.", "r²SCAN single point with band energies (8 atoms, 5×5×5 k-mesh, bands at 1 k-point): 27 s on 4 vCPUs (Intel Xeon Platinum 8488C).", "HSE06 single point with band energies (8 atoms, 75 k-points, bands at 2 k-points): 37 s on 16 vCPUs (AMD EPYC).", "r²SCAN single point with band energies (8 atoms, 75 k-points, bands at 1 k-point): 14 s on 4 vCPUs (AMD EPYC).", "r²SCAN single point with band energies, 3 runs (64 atoms, cell with vacuum): from 2.5 min (12 k-points, bands at 17 k-points) to 2.7 min (15 k-points, bands at 18 k-points) on 16 vCPUs (AMD EPYC), summing to 7.9 min.", "r²SCAN single point, 2 runs: 28 s (24 atoms, 9 k-points, cell with vacuum) and 73 s (16 atoms, 84 k-points) on 4 vCPUs (AMD EPYC).", "r²SCAN single point, 17 runs: from 16 s (16 atoms, 105 k-points) to 5.0 min (64 atoms, 48 k-points, cell with vacuum) on 16 vCPUs (AMD EPYC), summing to 25 min.", "HSE06 single point, 4 runs (cell with vacuum): from 54 s (24 atoms, 9 k-points) to 4.5 min (48 atoms, 6 k-points) on 16 vCPUs (AMD EPYC), summing to 13 min.", "r²SCAN relaxation in a fixed cell, 6 runs (cell with vacuum): from 75 s (48 atoms, 8 k-points, 7 steps) to 4.0 min (48 atoms, 12 k-points, 13 steps) on 16 vCPUs (AMD EPYC), summing to 17 min.", "Together these used 20 vCPU-hours and 10 s of an H100.", "These runs were for 4 cuts of its faces together."]}}